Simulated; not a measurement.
{"formula": "Sc3Cu2", "space_group": "P4/mmm", "property": "magnetic ground state among collinear orders", "method": {"name": "r²SCAN", "program": "dft", "known_error": "On metals with no moment on V to Ni or in an f shell in our tests, it told rightly whether a magnet has a net moment or is an antiferromagnet in 4 of 7, gave moments to 7 of 18 that have no magnetic order, and made weak magnets' moments several times too large. Its competing phases and elements may have used any of our builds. Put on one zero, their energies agreed within 0.13 meV per atom in nine of ten, but about one magnetic run in fifty ended in another state."}, "notes": ["The moments are spins alone, and a site's is that within a sphere whose radius is about 0.4 of its atom's shortest bond.", "A label such as Sc2 counts that element's sites, in the structure's order.", "r²SCAN can give a metal moments that are too large, or that the real one lacks, and can choose the wrong order."], "caution": "Some of these results are doubtful; see the notes after them.", "structure": {"cell": {"a": 3.241, "c": 17.744}, "sites": [["Sc", "1a", 0, 0, 0], ["Sc", "1d", 0.5, 0.5, 0.5], ["Sc", "2g", 0, 0, 0.1825], ["Sc", "2g", 0, 0, 0.3644], ["Cu", "2h", 0.5, 0.5, 0.09], ["Cu", "2h", 0.5, 0.5, 0.275]], "relaxed_in": "r²SCAN", "starting_structure": "a calculated one from the Alexandria database"}, "values": {"magnetic_order": "antiferromagnetic", "kind_of_order_is_decided_in_this_method": true, "net_moment_μB_per_formula_unit": 0.0, "site_moments_μB": {"Sc2": [0.64, -0.64], "Sc4": [0.2, -0.2]}, "list_of_orders": [{"order": "the ground state's order (spins opposed in none of the Sc2–Sc2 pairs at 3.24 Å and all at 17.74 Å)", "energy_meV_per_magnetic_atom": -17.5}, {"order": "spins opposed in none of the Sc2–Sc2 pairs at 3.24 Å and half at 17.74 Å", "energy_meV_per_magnetic_atom": -2.0}, {"order": "parallel spins", "energy_meV_per_magnetic_atom": 0}, {"order": "spins opposed in half of the Sc2–Sc2 pairs at 3.24 Å and none at 17.74 Å (0.5 μB on Sc)", "energy_meV_per_magnetic_atom": 9.7}]}, "ground_state": {"method": "r²SCAN", "program": "dft", "energy_above_hull_meV_per_atom": 33}, "notes_on_the_results": {"notes": ["By their coarse meshes of k-points, the list's energies can be several meV off.", "Spins are parallel out to 17.45 Å, and opposed in all of the Sc2–Sc2 pairs at 17.74 Å and in all at 18.04 Å. That leaves out the Sc atoms with smaller moments. The spins form alternating (001) layers, 17.7 Å apart.", "This is the lowest state found from nine collinear starts. The list's distances and energies, per magnetic atom, are from rougher runs with fewer k-points, on the structure relaxed from parallel spins. With the full k-points, and relaxed only where that promised a gain, this state lies 11.1 meV per magnetic atom below parallel spins. Relaxing this order promised next to no gain, so its structure is the one to which the parallel start relaxed. The list leaves out the state without moments, which lies at +57. The atoms that count as magnetic here are 1/6 of the Sc."]}}